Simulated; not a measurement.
{"fragment": "Ru(tmm)", "formula": "RuC4H6", "covered_by": "tmm*, 2 in the cell, or 1.9 a nm²", "abbreviations": {"tmm": "trimethylenemethane, C4H6"}, "face": "RuAl(100)", "about": "Part of a network of reactions for the thermal atomic layer deposition of RuAl on itself. The slab was cut from the crystal at rev-vdW-DF2's lattice (a = 2.993 Å), and is 8.8 Å thick, with its lowest 57% of atoms held and Al outermost. In rev-vdW-DF2 it had the lowest surface energy of 8 endings of 5 low-index faces that aren't polar, each in its smallest cell, at chemical potentials midway between those of the film's equilibria with its two neighbouring solids. In rev-vdW-DF2's tests of this slab with Cl, CO and an adatom, a finer k-mesh than the energies' moved an energy of adsorption by up to 0.02 eV (0.9%), a wider cell (where the site was the same) by 0.02 eV (0.9%), and more held layers by 0.02 eV (1.2%), where the percentages are of those energies' mean size.", "method": "Plane-wave PAW DFT in our DFT code. rev-vdW-DF2 made the structures and vibrations, from starts that learned potentials proposed, and r²SCAN+rVV10, optB88-vdW and RPBE are single points on those structures. optB88-vdW is close kin to rev-vdW-DF2, so their agreement shows little. RPBE has no dispersion, so it binds large fragments too weakly, to the slab and to each other. A star marks what is adsorbed. Energies are electronic, with no zero-point energy unless they say so. PET-MAD ran with D3 dispersion. The slab is Al48Ru36, with its lowest 48 atoms held, in a cell of 1.07 nm² by 25 Å, with a dipole correction. Its k-mesh is 2×2 shifted for structures and 3×3 for energies, which are extrapolated from a Gaussian smearing of 0.2 eV. Each energy had a search for lower electronic states. rev-vdW-DF2's also tested for a magnet, and the other methods have spin only where it found one. In a bond or a structure the slab's atoms are marked (s) and the layer's (l), and z is from the slab's highest atom under the layer alone. Atoms count as bonded within 1.22 times the sum of their covalent radii plus 0.1 Å, and hollows of different stacking aren't told apart. Wavenumbers are with the slab held still, so by the reduced mass the stretch of a bond to one of its atoms is too low, by up to about half where that atom is much the lighter. The layer is held still too, so the stretch of a heavy atom's bond to one of its light atoms can be several times too low. The layer's copies are spectators, and whatever the equation names is added to them. Every structure has that same count, which stay whole on the slab but are arranged anew, and its energy is taken against the layer alone, as its own search arranged it, which needn't be the lowest way. What is added can squeeze the spectators into the rest of a small cell, which can cost more than on a wide face at this coverage. Only a metal atom that is added, bare or in a complex, may bond to spectators, and not if one of its ligands is their like. Any other bond to one counts as another species, and so as another step. Whether such a layer would form, or last at a process's temperature, isn't tested here.", "the_layer_alone_in_rev-vdW-DF2": {"copies_by_their_bonds": {"C to 1 Al (×3)": 2}}, "known_errors": ["Against 9 binding energies of H, O and small molecules on Ru, Rh and Ir, derived from measurements, the mean absolute error was 0.33 eV (29% of the mean size) in rev-vdW-DF2, 0.49 (43%) in r²SCAN+rVV10, 0.33 (29%) in optB88-vdW and 0.29 (25%) in RPBE. In rev-vdW-DF2, all of them were too strong. RPBE's error is mostly that of NH₃ and two alkanes, which it binds too weakly or not at all. In rev-vdW-DF2, 7 differences between them of over 0.2 eV (0.61 on average) were 25% off, and 100% had the right sign. So rev-vdW-DF2 missed our pass mark (0.2 eV and 25%, with differences under 50% off and 85% right in sign). Trends between faces are barely tested. No measured case had a halogen, a precursor or a large ligand, or was on Mo or a compound.", "In all 26 whole reactions that were checked against tabulated enthalpies (of metal halides, carbonyls and RuO₄), all four methods put the way from the gaseous precursor to the film too far uphill, by a mean 1.6 to 1.9 eV a molecule (47% to 57% of the mean size). Their spread doesn't show this error, and how it's shared among the steps is unknown.", "That check is of clean faces. Among spectators only two values were checked, water's binding among O on Ru and CO's barrier to burning among O on Rh (with 0.44 of a layer, against the measured 0.5), and the mean absolute error was 0.18 eV (20% of the mean size) in rev-vdW-DF2, 0.33 (37%) in r²SCAN+rVV10, 0.18 (21%) in optB88-vdW and 0.27 (30%) in RPBE. These are too few for a pass.", "A lower arrangement may exist. A fragment that is no step's reactant has seldom had such a start.", "Of 161 random states and tops on covered faces, a search twice as long from another seed found one lower by over 0.1 eV for 29 (18%), by 1.12 eV at most, and only a higher one for 25. It found one for 1 of the 2 that had none.", "In 14 random cases with no spin in the narrower cells, VASP's r²SCAN+rVV10 gave the saddles' heights over their two ends within 0.008 eV of this program's on average (1.0% of their mean size), and 0.04 eV at worst."], "search": "The learned potential PET-MAD relaxed 56 starts, and then 32 changes to the lowest. Some were set aside, as it bonded to a spectator (12 starts). Another learned potential relaxed the lowest again. DFT relaxed 5 of the proposed structures.", "reaction": "Ru(solid) + 4 CH4(g) → Ru(tmm)* + 5 H2(g)", "its_energy_eV": {"covered": {"rev-vdW-DF2": 3.93, "r²SCAN+rVV10": 4.45, "optB88-vdW": 3.77, "RPBE": 5.0, "range": "1.23 eV, 29% of their mean size (0.68 eV without RPBE)", "signs": "agree"}, "clean": {"rev-vdW-DF2": 3.99, "r²SCAN+rVV10": 4.54, "optB88-vdW": 3.89, "RPBE": 4.8}}, "rise_from_the_clean_face_eV": {"rev-vdW-DF2": -0.07, "r²SCAN+rVV10": -0.08, "optB88-vdW": -0.11, "RPBE": 0.2, "range": "0.31 eV, 270% of their mean size (0.04 eV without RPBE)", "signs": "differ, but only by RPBE's"}, "in_rev-vdW-DF2": {"bonded": "Ru to 4 Al and 1 Ru", "bonded_on_the_clean_face": "Ru to 4 Al and 1 Ru", "bonds_to_the_slab_Å": {"Ru1–Al(s)": [2.39, 2.48, 2.56, 2.72], "Ru1–Ru(s)": [2.79]}, "own_bonds_Å": {"Ru1–C2": 2.23, "Ru1–C5": 2.06, "C2–C5": 1.44, "Ru1–C6": 2.24, "C5–C6": 1.44, "Ru1–C9": 2.24, "C5–C9": 1.44}, "bader_charge_e": -1.54, "bader_charges_e": {"Ru1": -1.12, "C2": -0.15, "C5": -0.07, "C6": -0.14, "C9": -0.16}, "work_function_eV": {"the_layer_alone": 3.76, "with_it": 3.95}, "wavenumbers_cm-1": "62 74 82 127 149 168 324 336 372 410 413 713 718 743 755 856 867 899 944 950 1010 1015 1332 1333 1439 1441 1449 3023 3027 3035 3104 3110 3119", "to_the_nearest_spectators_Å": ["H8–H(l) 2.17", "H11–H(l) 2.28"], "structure_Å": "Ru1 0.00 0.00 1.16; C2 -0.29 -1.45 2.84; H3 -1.32 -1.77 3.00; H4 0.46 -2.24 2.91; C5 0.10 -0.12 3.22; C6 -0.90 0.89 3.01; H7 -0.64 1.93 3.20; H8 -1.95 0.64 3.18; C9 1.43 0.27 2.87; H10 1.73 1.30 3.05; H11 2.23 -0.47 2.95; Ru(s) -0.31 -0.01 -1.61; Al(s) -2.33 -0.38 -0.18; Al(s) -0.02 -2.12 -0.13; Al(s) 1.97 0.44 -0.13; Al(s) -0.82 2.04 -0.15; H(l) -3.94 0.90 2.35; H(l) 3.24 -2.40 2.29"}, "run_times": ["a search for a fragment's layers with the learned potential PET-MAD (144 atoms): 2,945 s on 16 vCPUs (AMD EPYC).", "anneals by molecular dynamics, and relaxations with a learned potential, and not DFT (104 atoms): 141 s on one shared H100.", "relaxations with a learned potential, and not DFT, 2 runs (104 to 115 atoms): 1 to 2 s each on one shared H100.", "rev-vdW-DF2 relaxation of a slab in our DFT code, 10 runs (104 to 115 atoms): 65 to 762 s each on 16 vCPUs (AMD EPYC, Intel Xeon).", "rev-vdW-DF2 single point on a slab in our DFT code, with a search for lower electronic states, 4 runs (104 to 115 atoms): 25 to 391 s each on 16 vCPUs (AMD EPYC).", "a search for a fragment's poses with the learned potential PET-MAD (95 atoms): 488 s on 16 vCPUs (AMD EPYC).", "a search for a fragment's poses among spectators with the learned potential PET-MAD (115 atoms): 264 s on 16 vCPUs (Intel Xeon).", "r²SCAN+rVV10 single point on a slab in our DFT code, with a search for lower electronic states, 2 runs (104 to 115 atoms): 105 to 363 s each on 16 vCPUs (AMD EPYC, Intel Xeon).", "optB88-vdW single point on a slab in our DFT code, with a search for lower electronic states, 2 runs (104 to 115 atoms): 67 to 95 s each on 16 vCPUs (Intel Xeon).", "RPBE single point on a slab in our DFT code, with a search for lower electronic states, 2 runs (104 to 115 atoms): 47 to 77 s each on 16 vCPUs (AMD EPYC, Intel Xeon).", "rev-vdW-DF2 force constants of an adsorbate by finite differences in our DFT code, 2 runs (115 atoms): 411 to 653 s each on 16 vCPUs (AMD EPYC, Intel Xeon)."]}